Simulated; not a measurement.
{"formula": "CeTiGe", "space_group": "I4/mmm", "property": "plasma frequency and Fermi velocity", "method": {"name": "r²SCAN", "program": "The DFT code and BoltzTraP2 26.3.1", "known_error": "In our tests on 28 metals, its plasma frequencies missed the measured ones by 13% in the median and were mostly too high, most of all in the magnets Fe and FeSn, at 1.7 and 2.6 times the measured."}, "notes": ["BoltzTraP2 interpolated the bands from 351 irreducible k-points. The sums over the Fermi surface are at 300 K, without spin–orbit coupling. The plasma frequency is Drude's, unscreened. All electrons are taken to have one mean free path λ, which isn't calculated. Correlations that make electrons heavier are left out.", "These are the figures of the magnetic order that is given, and can change much with that order.", "Where Ce's 4f states lie at the Fermi level, their correlation can make the real velocity and plasma frequency far lower.", "The remaining notes are on the crystal's structure and ground state.", "r²SCAN leaves the 4f electron of trivalent Ce at the Fermi level, which can make an insulator a metal. A partly filled 4f shell has several states in r²SCAN, and a calculation can end in one that is up to 0.1 eV per atom above the lowest.", "r²SCAN can give a metal moments that are too large, or that the real one lacks, and can choose the wrong order."], "structure": {"cell": {"a": 4.17, "c": 15.804}, "sites": [["Ce", "4e", 0, 0, 0.1726], ["Ti", "4c", 0, 0.5, 0], ["Ge", "4e", 0, 0, 0.3837]], "relaxed_in": "r²SCAN", "starting_structure": "a calculated one from the Materials Project"}, "values": {"plasma_frequency_eV": 1.69, "rms_fermi_velocity_1e5_m_per_s": 2.46, "resistivity_times_mean_free_path_1e-16_ohm_m2": 47.8, "lowest_plasma_frequency_eV": 1.03, "highest_plasma_frequency_eV": 1.94, "resistivity_times_mean_free_path_along_best_axis_1e-16_ohm_m2": 36.8, "resistivity_times_mean_free_path_along_worst_axis_1e-16_ohm_m2": 119, "spin_polarisation_of_current_percent": 21}, "ground_state": {"method": "r²SCAN", "program": "dft", "energy_above_hull_meV_per_atom": 0, "magnetic_order": "ferromagnetic"}, "notes_on_the_results": {"notes": ["The plasma frequency is 1.94 eV in the ab plane and 1.03 along c, with a root mean square of 1.69.", "The resistivity times λ is 36.8 × 10⁻¹⁶ Ω m² in the ab plane and 119 along c, with a harmonic mean of 47.8.", "The mean plasma frequency is 1.31 eV for the majority spin and 1.07 eV for the minority spin, which add in squares. In these sums the two spins have 0.34 and 0.08 states per eV and atom, with root-mean-square velocities of 2.11 and 3.63 × 10⁵ m/s. With one relaxation time, the current's spin polarisation is 21%, in favour of the majority spin."]}, "run_times": {"this_property": ["r²SCAN single point with band energies, 5 runs (6 atoms, 800 k-points, spin-polarised): from 46 s (bands at 60 k-points) to 56 s (bands at 320 k-points) on 16 vCPUs (AMD EPYC), summing to 4.2 min.", "BoltzTraP2, band interpolation and Boltzmann transport, 3 runs (6 atoms, 12 bands): from 5 s (351 irreducible k-points) to 6 s (161 irreducible k-points) on 4 vCPUs (AMD EPYC), summing to 17 s.", "Together these used 68 vCPU-minutes."]}}